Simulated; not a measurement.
{"formula": "In6S7", "space_group": "P2_1/m", "property": "point defect", "of": {"defect": "interstitial H"}, "method": {"name": "r²SCAN supercell at one k-point, searched from several starting structures in PBEsol, corrected for its size, and set against HSE06's band edges", "program": "VASP 6.6.1, with our DFT code for the band edges and the permittivity, and pydefect 0.10.1 for the correction", "known_error": "This sort of defect wasn't checked systematically, but donors' levels deeper than 0.1 eV were 0.4 eV from measured ones on average, and anion vacancies' 0.6 eV; formation energies were 0.5 eV off for Schottky and Frenkel pairs, nearly all in halides, and a like calculation of neutral oxygen vacancies was 0.8 eV off."}, "notes": ["Charges from +1 to −1 were calculated, in a supercell of 78 atoms whose images lie 10.0 Å apart. There, at one mean-value k-point, away from Γ, VASP relaxed 14 defect structures with PBEsol, and then, with r²SCAN, the best at each charge that the defect held. A relaxation stops, often at its first step in the second functional, once it is predicted to gain under 4 meV more in the first or 8 meV in the second, and that gain is counted. One that runs out of steps may have up to 50 meV left. The size correction (after Kumagai and Oba) uses a static permittivity of 20 to 69 by axis, from our DFT code's perturbation theory with r²SCAN. That functional gives this crystal a direct gap of only 0.46 eV, so the permittivity is a rough one, from a coarse k-mesh that avoids the points of high symmetry.", "H₂ is taken as no richer than at 1000 K and 1 bar, and all else is at 0 K. Steam and hydrogen's other gaseous compounds are counted only as solids at 0 K, so in a crystal that hydrogen reduces easily the true formation energy is higher.", "Only its likeliest places were calculated, so a lower one may have been missed. Only the nearest neighbours are listed, so longer bonds may be left out."], "caution": "Some of these results are doubtful; see the notes after them.", "structure": {"cell": {"a": 9.168, "b": 3.906, "c": 17.39, "beta": 101.98}, "sites": [["In", "2e", 0.0239, 0.25, 0.1035], ["In", "2e", 0.0711, 0.25, 0.6238], ["In", "2e", 0.327, 0.25, 0.9689], ["In", "2e", 0.4719, 0.25, 0.7768], ["In", "2e", 0.6442, 0.25, 0.4531], ["In", "2e", 0.8172, 0.25, 0.6875], ["S", "2e", 0.1163, 0.25, 0.8485], ["S", "2e", 0.1671, 0.25, 0.4971], ["S", "2e", 0.2381, 0.25, 0.2286], ["S", "2e", 0.537, 0.25, 0.0894], ["S", "2e", 0.5583, 0.25, 0.5898], ["S", "2e", 0.7511, 0.25, 0.324], ["S", "2e", 0.8313, 0.25, 0.9675]], "relaxed_in": "r²SCAN", "starting_structure": "a measured one from the Crystallography Open Database"}, "values": {"host_band_gap_eV": 0.81, "stable_charges": [1, 0], "further_charges_may_be_stable": true, "transition_levels": [{"charges": "+1/0", "above_valence_band_eV": null, "below_conduction_band_eV": null}], "formation_energy_with_fermi_level_at_valence_band_top_eV": {"+1": 0.96, "0": null, "-1": 2.53}, "formation_energy_with_fermi_level_in_mid_gap_eV": 1.36, "growth_for_these_energies": {"favours_the_defect": "most", "chemical_potentials_from_elements_at_0_K_eV": {"H": -0.71}, "in_equilibrium_with": ["H₂ gas at 1000 K and 1 bar"]}, "unpaired_electrons": {"+1": 0, "0": 1}}, "ground_state": {"method": "r²SCAN", "program": "our DFT code", "energy_above_hull_meV_per_atom": 23, "magnetic_order": "none"}, "notes_on_the_results": {"notes": ["Aligned by the mean electrostatic potential, HSE06's valence-band top lies 0.22 eV below r²SCAN's, and its conduction-band bottom 0.12 eV above r²SCAN's, whose gap is 0.46 eV with the supercell's settings. Unless it is said below, a deep level stays put while those edges move, so its depth changes by that edge's shift.", "It isn't known whether the defect can turn negative.", "At a charge of +1, it has 1 S at 1.34 Å. At a charge of 0 the defect has the localised electron. 28% of its orbital is on one In, with 7% on another In and 6% on one S, up to 5.6 Å away. The first In's 5 bonds to S, of 2.49 to 2.73 Å, lengthen by between 0.03 and 0.20 Å.", "At a charge of −1 it or the atoms near it can rearrange, but the best such structure that was found misses being stable by 0.15 eV where it comes nearest: it has 2 In at 1.96 Å.", "The following capture's numbers are only for information, and aren't settled, since the energy of one of its two charges isn't. At a charge of 0 the defect can capture a hole from the valence-band top, which frees 0.61 eV. The atoms then move, by 3.1 amu^½ Å in mass-weighted distance, and give 0.44 eV to phonons, so the emission peaks at 0.17 eV. Of that relaxation, 0.13 eV is the correction for the cell's size, mostly for the ions' polarisation beyond it. The motion and its forces are only those within the cell. By the forces that set off that motion, the phonons' mean energy is 26 meV, and so the Huang–Rhys factor is 17. That makes the band 0.25 eV wide at half its height in the cold, and 0.37 eV at 300 K. The two states' parabolas cross 0.02 eV up, which is the classical barrier to capture without light. Any error in HSE06's gap passes into these energies.", "Not every starting structure settled in the search for a distortion that traps an electron at a charge of +1, so a lower state at a charge of 0 may have been missed.", "At a charge of 0 the electron is loosely trapped. In our tests such ones came out up to 1.1 eV deeper than in HSE06, so that charge's energy and levels aren't settled.", "These numbers aren't settled, and are only for information. With the Fermi level at the valence-band top, the formation energy came out at 1.56 eV at a charge of 0. A localised carrier's energy is from an orbital of the distorted cell without it, and moves with its band edge from r²SCAN to HSE06. Counted from the valence-band top, the runs put the level (+1/0) at 0.61 eV.", "The remaining notes are on the crystal's structure and ground state.", "In r²SCAN, a gap as narrow as this crystal's is often half the real one, or less."]}, "run_times": {"this_property": ["Our DFT code, r²SCAN single point (26 atoms, 16 k-points): 12 s on 4 vCPUs (AMD EPYC).", "Our DFT code, r²SCAN single point (26 atoms, 72 k-points): 11 s on 16 vCPUs (AMD EPYC).", "Our DFT code, HSE06 single point with band energies (26 atoms, 30 k-points, bands at 2 k-points): 4.8 min on 32 vCPUs (AMD EPYC).", "Our DFT code, r²SCAN single point with band energies (26 atoms, 42 k-points, bands at 4 k-points): 11 s on 16 vCPUs (AMD EPYC).", "Our DFT code, r²SCAN DFPT permittivity and Born charges with their ground state (26 atoms, 18 k-points): 5.8 min on 16 vCPUs (AMD EPYC).", "Our DFT code, r²SCAN DFPT Γ-point phonons with their ground state (26 atoms, 18 k-points): 45 min on 16 vCPUs (AMD EPYC).", "pydefect, finite-size charge corrections, 19 runs: 2 to 4 s each on 4 vCPUs (AMD EPYC), summing to 65 s.", "Its runs, timed or not, include those on the perfect crystal, and any on an element, but not those behind its hull of competing phases."]}}